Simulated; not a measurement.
{"formula": "AcGaWO6", "space_group": "P312", "property": "band gap", "method": {"name": "HSE06, without phonons or spin–orbit coupling, but for the values that name the coupling", "program": "dft"}, "notes": ["HSE06's band edges were sought on its k-mesh, at points where the ground state's bands lie at or near their edges, and where its own levels pointed to a narrower gap. So a place that symmetry doesn't fix is usually taken from those bands, and is only rough.", "The change that spin–orbit coupling makes to the gap is from HSE06 made self-consistent with it.", "Coordinates of k are in the reciprocal axes of the conventional cell."], "values": {"band_gap_eV": 4.14, "gap_type": "indirect", "valence_top_at": "near k = (0.13, 0.12, 0.08)", "conduction_bottom_at": "Γ", "least_direct_gap_eV": 4.26, "least_direct_gap_at": "near k = (0.06, 0, 0)", "band_gap_with_spin_orbit_eV": 3.99, "least_direct_gap_with_spin_orbit_eV": 4.11}, "structure": {"cell": {"a": 5.191, "c": 5.333}, "sites": [["Ga", "1a", 0, 0, 0], ["Ac", "1d", "1/3", "2/3", 0.5], ["W", "1e", "2/3", "1/3", 0], ["O", "6l", 0.3415, 0.0556, 0.2052]], "relaxed_in": "r²SCAN", "starting_structure": "a calculated one from the Alexandria database"}, "ground_state": {"method": "r²SCAN", "program": "dft", "energy_above_hull_meV_per_atom": 64, "band_gap_eV": 3.1, "band_gap_with_spin_orbit_eV": 2.96, "magnetic_order": "none"}, "notes_on_the_results": {"on_the_method": {"known_error": "In our tests on 35 oxides of early transition metals to which it gave over 4 eV, HSE06's gap was always wider than the measured one, mostly an edge of absorption, by 1.0 eV on average."}}, "run_times": {"this_property": ["HSE06 single point with band energies, 2 runs (9 atoms, 4×4×4 k-mesh, bands at 3 k-points): 21 to 22 s each on 16 vCPUs (AMD EPYC).", "HSE06+SOC single point with band energies (9 atoms, 4×4×4 k-mesh, bands at 3 k-points): 6.6 min on 32 vCPUs (Intel Xeon).", "Together these used 3.7 vCPU-hours."]}}